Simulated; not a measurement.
{"formula": "La3FeSiS7", "space_group": "P6_3", "property": "surface energy and band edges", "of": {"face": "(0 0 0 1)", "terminations": ["Si, with 3 S (out of 4 S) at 0.80 Å and Fe at 0.92 Å beneath it as cut", "S (out of 4 S), with 3 La at 1.30 Å beneath it as cut"]}, "method": {"name": "r²SCAN on a slab", "program": "dft"}, "notes": ["Those differ slightly, which adds to the error of any difference between the runs, and can by itself fail a check.", "The cut isn't flat, but goes round some atoms.", "The cut breaks 9.8 La–S (2.97 to 3.24 Å), 3.3 Fe–S (2.65 Å) and 2.2 Si–S (2.10 Å) bonds per nm², besides 1.1 Fe–Fe (2.92 Å) contacts, for the two new faces together.", "The slab's two sides differ, so its energy and stress are their means, and any pair of numbers is in the order of the terminations.", "The slab is bare and stoichiometric. A learned potential (PET-OMat) chose its cut.", "The remaining notes are on the crystal's structure and ground state.", "r²SCAN can choose the wrong magnetic order, or give one to a crystal that really has none."], "caution": "Some of these results are doubtful; see the notes after them.", "structure": {"cell": {"a": 10.297, "c": 5.836}, "sites": [["La", "6c", 0.1264, 0.3563, 0], ["Fe", "2a", 0, 0, 0.2406], ["Si", "2b", "1/3", "2/3", 0.5826], ["S", "2b", "1/3", "2/3", 0.2226], ["S", "6c", 0.0841, 0.2376, 0.4753], ["S", "6c", 0.1144, 0.5883, 0.7199]], "relaxed_in": "r²SCAN", "starting_structure": "a calculated one from the Materials Project", "slab": {"atoms": 72, "thickness_A": 17.5, "surface_cell": {"a": 10.3, "b": 10.3, "gamma": 120.0}}}, "values": {"mean_surface_energy_J_per_m2": null, "ionisation_energy_eV": null, "electron_affinity_eV": null}, "ground_state": {"method": "r²SCAN", "program": "dft", "energy_above_hull_meV_per_atom": 44, "magnetic_order": "antiferromagnetic"}, "notes_on_the_results": {"notes": ["As cut, the slab has an electric field inside, from a polar cut or from charge that passes between its sides, and it wasn't relaxed. Another termination of this face needn't have one. Such a field tilts a slab's levels, and makes its energy depend on its thickness. So its figures are unreliable, and none is given as a value.", "The remaining notes are on the crystal's structure and ground state.", "Started from a learned potential's guess instead, DFT relaxes the crystal into another form, with space group P1 and 22.71 Å³ per atom, which is 7 meV per atom lower, and which the energy above the hull doesn't count.", "Without a U, the gap in r²SCAN of a compound with moments on an open d shell can be several times too narrow."], "on_the_method": {"known_error": "None applies, since it gives no value."}}, "run_times": {"this_property": ["The learned potential PET-OMat, first guess at the structure, which DFT may not use (24 atoms): 11 s on 4 vCPUs (AMD EPYC).", "The learned potential PET-OMat, screening and relaxations of candidate slabs, 5 runs: from 79 s (at most 96 atoms, 1 face) to 7.7 min (at most 96 atoms, 12 faces) on 16 vCPUs, summing to 18 min.", "r²SCAN relaxation in a fixed cell, 9 runs (spin-polarised, cell with vacuum): from 1.9 min (48 atoms, 8 k-points, 8 steps) to 17 min (72 atoms, 16 k-points, 5 steps) on 16 vCPUs, summing to 59 min.", "r²SCAN relaxation in a fixed cell (120 atoms, 16 k-points, spin-polarised, cell with vacuum, 7 steps): 23 min on 32 vCPUs (Intel Xeon).", "r²SCAN single point, 20 runs (spin-polarised): from 30 s (48 atoms, 3 k-points, cell with vacuum) to 28 min (120 atoms, 9 k-points, cell with vacuum) on 16 vCPUs, summing to 95 min.", "r²SCAN single point, 3 runs (spin-polarised, cell with vacuum): from 10 min (72 atoms, 40 k-points) to 54 min (120 atoms, 30 k-points) on 32 vCPUs (Intel Xeon), summing to 92 min.", "r²SCAN single point with band energies, 3 runs (spin-polarised): from 31 s (24 atoms, 45 k-points, bands at 1 k-point) to 11 min (72 atoms, 10 k-points, bands at 22 k-points, cell with vacuum) on 16 vCPUs, summing to 16 min.", "r²SCAN single point with band energies (24 atoms, 16 k-points, bands at 1 k-point, spin-polarised): 42 s on 4 vCPUs (Intel Xeon).", "r²SCAN single point with band energies (72 atoms, 40 k-points, bands at 22 k-points, spin-polarised, cell with vacuum): 15 min on 32 vCPUs (Intel Xeon).", "HSE06 single point with band energies (24 atoms, 16 k-points, bands at 1 k-point, spin-polarised): 2.1 min on 16 vCPUs (AMD EPYC).", "PBEsol+U single point, 2 runs (24 atoms, 12 k-points, spin-polarised): 23 to 24 s each on 4 vCPUs (AMD EPYC).", "PBEsol+U search for the lowest filling of the orbitals (24 atoms, 12 k-points, spin-polarised, light settings): 2.6 min on 4 vCPUs (AMD EPYC).", "HSE06 single point with band energies (24 atoms, 16 k-points, bands at 1 k-point, spin-polarised): 3.9 min on 32 vCPUs (AMD EPYC).", "HSE06 single point, 2 runs (48 atoms, spin-polarised, cell with vacuum): 5.0 min (6 k-points) and 13 min (3 k-points) on 16 vCPUs.", "HSE06 single point, 2 runs (spin-polarised, cell with vacuum): 11 min (48 atoms, 8 k-points) and 23 min (72 atoms, 4 k-points) on 32 vCPUs.", "r²SCAN single point, 3 runs (72 atoms, spin-polarised, cell with vacuum): from 17 min (9 k-points) to 35 min (36 k-points) on 16 vCPUs (Intel Xeon), summing to 86 min.", "r²SCAN single point (72 atoms, 9 k-points, spin-polarised, cell with vacuum): 43 min on 32 vCPUs (Intel Xeon).", "r²SCAN single point, with its SCF unconverged (72 atoms, 9 k-points, spin-polarised, cell with vacuum): 10 min on 16 vCPUs (AMD EPYC).", "r²SCAN relaxation in a fixed cell (72 atoms, 21 k-points, spin-polarised, cell with vacuum, 6 steps): 2.4 h on 16 vCPUs (AMD EPYC).", "Together these used 232 vCPU-hours.", "These runs were for 8 cuts of its faces together."]}}